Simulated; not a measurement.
{"formula": "Ba2NiF6", "space_group": "I4/mmm", "property": "altermagnetism and spin splitting", "method": {"name": "r²SCAN+U (U = 2.4 eV on Ni)", "program": "dft", "known_error": "Its classing of a given order agreed with a second analysis for all 137 antiferromagnets in our tests, so it is as sure as the calculated order and structure."}, "notes": ["In the calculated order, spins are opposed in all of the Ni–Ni pairs at 4.07 Å and in none at 5.76 Å. The real crystal's pattern can be another.", "The remaining notes are on the crystal's structure and ground state.", "A real form can lie above another if it is made at high pressure or temperature. DFT can also misrank two forms, as r²SCAN puts rutile above anatase, and hcp Co above bcc.", "In our tests on five chlorides and bromides, the gap in r²SCAN with a U was up to 1.5 eV too narrow. We have tested no fluoride, whose gap may be several eV too narrow.", "r²SCAN+U can choose the wrong magnetic order, or give one to a crystal that really has none."], "values": {"is_altermagnet": false, "largest_spin_moment_within_a_sphere_μB": 1.72}, "measured": ["Measured: ordered moment 1.9 μB (tetragonal, for Ni, 4.2 K)."], "structure": {"cell": {"a": 4.073, "c": 16.155}, "sites": [["Ba", "4e", 0, 0, 0.3499], ["Ni", "2a", 0, 0, 0], ["F", "4c", 0, 0.5, 0], ["F", "4d", 0, 0.5, 0.25], ["F", "4e", 0, 0, 0.1201]], "relaxed_in": "r²SCAN+U (U = 2.4 eV on Ni)", "starting_structure": "a calculated one from the Materials Project"}, "ground_state": {"method": "r²SCAN+U", "program": "dft", "energy_above_hull_meV_per_atom": 6, "magnetic_order": "antiferromagnetic"}, "notes_on_the_results": {"notes": ["It isn't an altermagnet, since a translation takes one spin's atoms to the other's, which makes the two spins' bands the same at every k-point. None of the orders that were searched is one.", "The remaining notes are on the crystal's structure and ground state.", "The crystal lies 6 meV per atom above another structure of this formula, one from our own calculations in space group P-3m1."]}}